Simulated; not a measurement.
{"formula": "Zr2Pt2GaSb", "space_group": "I-42d", "property": "relaxed structure and formation energy", "method": {"name": "r²SCAN", "program": "dft", "known_error": "On alloys and other crystals with few anions or none in our tests, it missed measured formation enthalpies by 0.05 eV per atom and volumes by 1.5% on average. Its competing phases and elements may have used one too. Put on one zero, their energies agreed within 0.13 meV per atom in nine of ten, but about one magnetic run in fifty ended in another state."}, "notes": ["A learned potential took the relaxation's first steps, and DFT finished it. No distortion of lower symmetry was looked for, except any that an order of spins or orbitals brings, so the crystal may be unstable against one.", "The values with spin–orbit coupling rest on a further run, with no atom moved. All the others leave it out.", "The hull is built from a list of measured and predicted phases of these elements, in the same method. Most of those were relaxed by a learned potential and then loosely by DFT, which in a few left the potential's cell as it was.", "In our tests the cohesive energies of 22 transition metals missed by 0.4 eV per atom on average, and a compound carries its elements' errors in proportion.", "Our list of phases has no other structure of this formula, so none was compared.", "In an intermetallic compound, boride, carbide or silicide of a transition metal, the gap in r²SCAN can be too wide as well as too narrow.", "With spin–orbit coupling a gap in r²SCAN is usually too narrow, so it needn't be nearer the real one than the gap without."], "structure": {"cell": {"a": 6.292, "c": 12.567}, "sites": [["Zr", "8c", 0, 0, 0.2446], ["Pt", "8d", 0.2443, 0.25, 0.125], ["Ga", "4a", 0, 0, 0], ["Sb", "4b", 0, 0, 0.5]], "relaxed_in": "r²SCAN", "before_relaxation": {"source": "a calculated one from the Open Quantum Materials Database", "space_group": "I-42d", "cell": {"a": 6.328, "c": 12.643}, "sites": [["Zr", "8c", 0, 0, 0.2449], ["Pt", "8d", 0.2446, 0.25, 0.125], ["Ga", "4a", 0, 0, 0], ["Sb", "4b", 0, 0, 0.5]]}}, "values": {"formation_energy_eV_per_atom": -1.141, "energy_above_hull_meV_per_atom": 0, "cohesive_energy_eV_per_atom": 5.83, "band_gap_eV": 1.21, "gap_is_direct": true, "least_direct_gap_eV": 1.21, "density_g_per_cm3": 10.2, "volume_Å3_per_atom": 20.73, "magnetic_order": "none", "formation_energy_with_spin_orbit_eV_per_atom": -1.135, "band_gap_with_spin_orbit_eV": 1.08, "least_direct_gap_with_spin_orbit_eV": 1.08, "dimensions_of_bonding": 3, "is_polar": false, "nearest_neighbours_Å": {"Zr–Pt": 2.66, "Pt–Ga": 2.7, "Pt–Sb": 2.74}, "neighbours": {"Zr": "4 Pt (2 at 2.66 and 2 at 2.78 Å), 3 Ga (1 at 3.07 and 2 at 3.15 Å) and 3 Sb (2 at 3.15 and 1 at 3.21 Å)", "Pt": "4 Zr (2 at 2.66 and 2 at 2.78 Å), 2 Ga at 2.70 Å and 2 Sb at 2.74 Å", "Ga": "4 Pt at 2.70 Å and 6 Zr (2 at 3.07 and 4 at 3.15 Å)", "Sb": "4 Pt at 2.74 Å and 6 Zr (4 at 3.15 and 2 at 3.21 Å)"}, "lowest_mixture_of_other_formulas": [{"formula": "ZrPtGa", "space_group": "P-62c", "share_of_atoms": 0.478, "formation_energy_eV_per_atom": -1.08, "structure_is_from": "the Materials Project"}, {"formula": "Zr3Pt4Sb4", "space_group": "I-42m", "share_of_atoms": 0.399, "formation_energy_eV_per_atom": -1.019, "structure_is_from": "OQMD"}, {"formula": "Zr5GaSb3", "space_group": "P6_3/mcm", "share_of_atoms": 0.065, "formation_energy_eV_per_atom": -0.873, "structure_is_by_analogy": true}, {"formula": "ZrPt", "space_group": "Cmcm", "share_of_atoms": 0.058, "formation_energy_eV_per_atom": -1.207, "structure_is_from": "the Materials Project"}], "energy_above_that_mixture_meV_per_atom": -91}, "notes_on_the_results": {"notes": ["The formation energy is relative to ω-Zr (lower in r²SCAN than its usual form), fcc Pt, α-Ga and rhombohedral Sb.", "The relaxed crystal is itself among the listed phases, one from our own calculations.", "No moments survive from a start with parallel spins.", "The band gap is direct, at Γ."]}, "run_times": {"relaxation_and_ground_state": ["The learned potential PET-MAD, first guess at the structure, which DFT may not use (12 atoms): 14 s on 4 vCPUs (AMD EPYC).", "r²SCAN single point, 3 runs (12 atoms): from 11 s (32 k-points) to 24 s (147 k-points) on 4 vCPUs (AMD EPYC), summing to 56 s.", "r²SCAN relaxation (12 atoms, 36 k-points, 5 steps): 22 s on 4 vCPUs (AMD EPYC).", "r²SCAN single point with band energies, 2 runs (12 atoms, 36 k-points): 14 s (bands at 13 k-points) and 26 s (bands at 39 k-points) on 4 vCPUs (AMD EPYC).", "r²SCAN+SOC single point with band energies, 2 runs (12 atoms, 32 k-points): 15 s (with a search for the band edges over many further k-points) and 18 s (bands at 8 k-points) on 16 vCPUs (AMD EPYC).", "Together these used 18 vCPU-minutes."]}}